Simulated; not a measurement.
{"formula": "Tl2HgCl3F", "space_group": "Immm", "property": "spin–orbit splittings at the band edges", "method": {"name": "r²SCAN with spin–orbit coupling", "program": "dft", "known_error": "In our tests on 11 semiconductors with no atom heavier than tellurium, r²SCAN's split-off energies were typically 5% under the measured ones (in Carrier and Wei, arXiv:cond-mat/0403409), while its gaps are usually too narrow, and its spin splittings have had only one test against measurement (Sakano et al., arXiv:1205.3005)."}, "notes": ["The bands, and so the gap, were made self-consistent with spin–orbit coupling, with no atom moved.", "The crystal has an inversion, which with time reversal keeps every level twofold, so no band's spins are split.", "Coordinates of k are in the reciprocal axes of the conventional cell.", "The remaining notes are on the crystal's structure and ground state.", "Without spin–orbit coupling, the gap in r²SCAN+rVV10 of a halide of Tl or Pb is typically about 10% too narrow.", "With spin–orbit coupling a gap in r²SCAN+rVV10 is usually too narrow, so it needn't be nearer the real one than the gap without."], "structure": {"cell": {"a": 4.497, "b": 5.177, "c": 16.115}, "sites": [["Tl", "4i", 0, 0, 0.3568], ["Hg", "2a", 0, 0, 0], ["Cl", "2d", 0.5, 0, 0.5], ["Cl", "4i", 0, 0, 0.1652], ["F", "2b", 0, 0.5, 0.5]], "relaxed_in": "r²SCAN+rVV10", "starting_structure": "a calculated one from the Alexandria database"}, "values": {"r²SCAN_gap_without_the_coupling_eV": 1.9, "r²SCAN_gap_with_the_coupling_eV": 1.8, "valence_top_at": "zone-boundary point k = (0.5, 0.5, 0)", "conduction_bottom_at": "zone-boundary point k = (0, 0, 1)", "valence_spin_splitting_meV": 0, "valence_spin_splitting_coefficient_α_eV_Å": 0, "conduction_spin_splitting_meV": 0, "conduction_spin_splitting_coefficient_α_eV_Å": 0}, "ground_state": {"method": "r²SCAN+rVV10", "program": "dft", "energy_above_hull_meV_per_atom": 57, "magnetic_order": "none"}, "notes_on_the_results": {"notes": ["Without the coupling, neither edge is a threefold level that lies clear of the other bands, so no split-off energy is given."]}, "run_times": {"this_property": ["r²SCAN single point, 2 runs (7 atoms): 6 s (64 k-points) and 15 s (240 k-points) on 4 vCPUs (Intel Xeon).", "r²SCAN single point with band energies, 2 runs (7 atoms, 64 k-points): 11 s (bands at 9 k-points) and 17 s (bands at 60 k-points) on 4 vCPUs (Intel Xeon).", "r²SCAN+SOC single point with band energies (7 atoms, 64 k-points, with a search for the band edges over many further k-points): 7 s on 16 vCPUs (Intel Xeon).", "Together these used 5.1 vCPU-minutes."]}}